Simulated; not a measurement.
{"formula": "HfZrO4", "space_group": "P-1", "property": "a dopant's or impurity's charge states, levels and formation energy", "of": {"defect": "Gd on Hf's site"}, "series": ["Guests on Hf's site in HfZrO4 (P-1)", "Gd on Hf's site in different crystals"], "results": {"r²SCAN": {"method": {"name": "r²SCAN supercell at one k-point, searched from several starting structures in PBEsol, corrected for its size, and set against HSE06's band edges, with the energies of the states that are stable or nearly so from a larger supercell of 144 atoms, with the 4f electrons of Gd held in the core, as many as Gd³⁺ has", "program": "VASP 6.6.1 for the supercells and the alignment of the band edges, and our DFT code for the host's permittivities, gap in HSE06 and competing phases, with our own scripts for the search, the relaxations and the size correction", "known_error": "As it's run here, 23 levels of single acceptors were 0.20 eV from measured ones on average, or 48% of their mean depth, and mostly too deep. It gave no value for 1 more, which may be the harder ones. The tests of the method as it's run here weren't blind: the calculation, and our rules for which values count, were refined after results on those cases had been seen, though nothing was fitted to them. With earlier builds and no larger supercell, a blind test missed our pass mark on 15 acceptors, whose depths were 0.20 eV from measured ones on average (75% of the mean depth), and mostly too large. Any level at which the 4f shell of Gd gains or loses an electron is missing, and so is any charge that needs one. Formation energies were checked only for 8 interstitial 3d metals in Si, and were 0.43 eV (16%) from measured ones on average, and mostly too low.", "formation_energies": "They are VASP's, all raised by 0.14 eV, which is our DFT code's difference from it on single points at a charge of −1, each with its own elements. That is because VASP's PAW files here are lighter."}, "values": {"host_band_gap_in_HSE06_eV": 5.38, "stable_charges": [1, -1], "further_charges_may_be_stable": true, "transition_levels": [{"charges": "+1/-1", "above_valence_band_eV": 0.7, "below_conduction_band_eV": 4.67}], "formation_energy_with_fermi_level_at_valence_band_top_eV": {"+1": 1.55, "-1": 2.96}, "formation_energy_with_fermi_level_in_mid_gap_eV": 0.27, "growth_for_these_energies": {"favours_the_defect": "most", "chemical_potentials_from_elements_at_0_K_eV": {"Gd": -8.05, "Hf": -9.21}, "in_equilibrium_with": ["O₂ gas at 1000 K and 1 bar", "solid HfO₂ from the Materials Project", "solid Gd₂Hf₄O₁₁ (structure from our own calculations)"]}}, "bader_charges": {"method": "Bader's partition of r²SCAN's density in our DFT code, on VASP's structures and spins, in units of e. They are usually much smaller than formal charges.", "by_the_cell's_charge": {"+1": {"atom_that_it_replaces": 2.73, "nearest_neighbours": [{"element": "O", "count": 7, "mean_charge": -1.19, "in_the_perfect_crystal": -1.36}]}, "−1": {"atom_that_it_replaces": 2.73, "nearest_neighbours": [{"element": "O", "count": 7, "mean_charge": -1.36, "in_the_perfect_crystal": -1.36}]}}}, "second_code": {"method": "Our DFT code repeated the stable states in r²SCAN as single points on VASP's structures and spins, with its own PAW files and its own energies of the elements. It then searched each for a lower electronic state, with the spin free and the atoms held. The structures, the band edges, any change in a larger supercell and any hydrogen-like estimate are taken from the first calculation, so those aren't checked.", "levels_above_valence_band": {"(+1/−1)": {"VASP_eV": 0.7, "dft_eV": 0.75, "difference_as_percent_of_the_gap": 0.9}}, "formation_energy_from_the_elements_in_mid_gap": {"VASP_eV": 1.3, "dft_eV": 1.43, "difference_as_percent": 10.3}, "search_by_charge": {"+1": "It found no state more than 0.05 eV lower.", "−1": "It found no state more than 0.05 eV lower."}}}, "HSE06": {"method": {"name": "HSE06 supercell at one k-point, with the atoms relaxed from where r²SCAN left them after a search in PBEsol, and corrected for its size, with r²SCAN's changes of energy in a larger supercell of 144 atoms, with the 4f electrons of Gd held in the core, as many as Gd³⁺ has", "program": "Our DFT code, after the semilocal runs in VASP 6.6.1, with our own scripts for the search, the relaxations and the size correction", "known_error": "As it's run here, 22 levels of single acceptors were 0.12 eV from measured ones on average, or 29% of their mean depth. It gave no value for 2 more, which may be the harder ones. The tests of the method as it's run here weren't blind: the calculation, and our rules for which values count, were refined after results on those cases had been seen, though nothing was fitted to them. Any level at which the 4f shell of Gd gains or loses an electron is missing, and so is any charge that needs one."}, "values": {"host_band_gap_eV": 5.45, "stable_charges": [1, -1], "transition_levels": [{"charges": "+1/-1", "above_valence_band_eV": 0.85, "below_conduction_band_eV": 4.6}], "further_charges_may_be_stable": true}}, "DD-RSH-CAM": {"method": {"name": "DD-RSH-CAM supercell at one k-point, with the atoms relaxed from where r²SCAN left them after a search in PBEsol, and corrected for its size, with r²SCAN's changes of energy in a larger supercell of 144 atoms, with the 4f electrons of Gd held in the core, as many as Gd³⁺ has", "program": "Our DFT code, after the semilocal runs in VASP 6.6.1, with our own scripts for the search, the relaxations and the size correction", "known_error": "As it's run here, 20 levels of single acceptors were 0.53 eV from measured ones on average, or 122% of their mean depth, and mostly too deep. We count that as a miss. It gave no value for 4 more, which may be the harder ones. The tests of the method as it's run here weren't blind: the calculation, and our rules for which values count, were refined after results on those cases had been seen, though nothing was fitted to them. Any level at which the 4f shell of Gd gains or loses an electron is missing, and so is any charge that needs one."}, "values": {"host_band_gap_eV": 6.53, "stable_charges": [1, -1], "transition_levels": [{"charges": "+1/-1", "above_valence_band_eV": 1.54, "below_conduction_band_eV": 4.98}], "further_charges_may_be_stable": true}}}, "formation_energy_from_the_elements_in_mid_gap": {"about": "The guest comes from its element at 0 K, and any atom that it replaces returns to its own, so no compound limits their chemical potentials. The Fermi level is in the middle of HSE06's gap, and each method has its own lowest charge there. The elements have r²SCAN's structures and magnetic orders in each method, but for weak moments and moves worth under 0.05 eV, and any change that r²SCAN found in a larger supercell is added in each. Unless it's noted otherwise, the r²SCAN and rev-vdW-DF2 values are VASP's, shifted by our DFT code's difference from it on single points in r²SCAN. The HSE06 value comes from the same code and supercells as its levels, with no dispersion forces. The rev-vdW-DF2 value comes from single points in VASP on r²SCAN's structures and spins, at each charge within 0.5 eV of the lowest in r²SCAN. HSE06's and rev-vdW-DF2's formation energies haven't been checked against measurements. HSE06's value rests on elemental Hf, and a hybrid is poorly suited to a metal with partly filled d bands. The 4f electrons of Gd are held in the core, in the metal too, which may move all these values alike by some tenths of an eV.", "r²SCAN": {"program": "VASP, shifted towards our DFT code", "charge": -1, "energy_eV": 1.44}, "HSE06": {"program": "our DFT code", "charge": -1, "energy_eV": 1.44, "by_charge_with_fermi_level_at_valence_band_top_eV": {"+1": 2.46, "−1": 4.17}}, "rev-vdW-DF2": {"program": "VASP, shifted towards our DFT code", "charge": -1, "energy_eV": 1.31}, "agreement": {"on_the_sign": "they agree", "spread_eV": 0.13, "spread_as_percent_of_the_mean_size": 9}}, "explaining_quantities": {"about": "These are for the first supercell, and the charges that came out stable, except those whose energy is only an estimate. Each functional relaxes from the last one's structure, and stops once it's predicted to gain under 8 meV more (16 in r²SCAN, after its first step), so distances may be a few hundredths of an Å off its own minimum, or still the last one's. One k-point can split bonds that should be equal, by as much as 6% for a soft centre in a narrow gap, and so a splitting of that size doesn't show a real distortion. A guest's move off its site may be false too. Orbitals are Kohn–Sham ones at the supercell's one k-point, which misses the band edges, and count from that functional's own valence-band top with no correction for the cell's charge, so they aren't transition levels. The nearest atoms needn't all be bonded.", "host_band_edges_on_r²SCAN's_structure_with_the_mean_potentials_aligned": {"r²SCAN": {"valence_band_top_eV": 0.0, "conduction_band_bottom_eV": 4.29}, "HSE06": {"valence_band_top_eV": -0.7, "conduction_band_bottom_eV": 4.68}}, "host_static_permittivity_in_r²SCAN_principal_values": [15.5, 19.6, 21.4], "r²SCAN": {"moments_and_shares": "within VASP's atomic spheres", "nearest_atoms_of_the_replaced_atom_Å": {"O": [2.04, 2.05, 2.13, 2.14, 2.15, 2.23, 2.25]}, "by_charge": {"+1": {"nearest_atoms_Å": {"O": [2.2, 2.25, 2.3, 2.33, 2.34, 2.34]}, "guest_off_its_site_Å": 0.16, "largest_move_of_a_host_atom_Å": 1.41, "the_cell's_moment_μB": 0, "highest_filled_orbital": {"eV": -0.09, "percent_on_the_guest": 0}, "lowest_empty_orbital": {"eV": 3.63, "percent_on_the_guest": 1}}, "-1": {"no_atom_moved_in_this_functional": true, "nearest_atoms_Å": {"O": [2.18, 2.18, 2.25, 2.31, 2.31, 2.34, 2.36]}, "guest_off_its_site_Å": 0.05, "largest_move_of_a_host_atom_Å": 0.16, "the_cell's_moment_μB": 0, "highest_filled_orbital": {"eV": -0.03, "percent_on_the_guest": 0}, "lowest_empty_orbital": {"eV": 4.53, "percent_on_the_guest": 0}}}}, "HSE06": {"moments_and_shares": "Hirshfeld's and Voronoi's, in our DFT code", "nearest_atoms_of_the_replaced_atom_Å": {"O": [2.05, 2.06, 2.14, 2.14, 2.16, 2.24, 2.25]}, "by_charge": {"+1": {"nearest_atoms_Å": {"O": [2.2, 2.25, 2.31, 2.32, 2.34, 2.35]}, "guest_off_its_site_Å": 0.17, "largest_move_of_a_host_atom_Å": 1.41, "the_cell's_moment_μB": 0, "highest_filled_orbital": {"eV": -0.1, "percent_on_the_guest": 0}, "lowest_empty_orbital": {"eV": 5.22, "percent_on_the_guest": 2}}, "-1": {"nearest_atoms_Å": {"O": [2.2, 2.2, 2.26, 2.32, 2.32, 2.35, 2.37]}, "guest_off_its_site_Å": 0.05, "largest_move_of_a_host_atom_Å": 0.17, "the_cell's_moment_μB": 0, "highest_filled_orbital": {"eV": -0.03, "percent_on_the_guest": 0}, "lowest_empty_orbital": {"eV": 5.71, "percent_on_the_guest": 0}}}}, "DD-RSH-CAM": {"moments_and_shares": "Hirshfeld's and Voronoi's, in our DFT code", "nearest_atoms_of_the_replaced_atom_Å": {"O": [2.05, 2.06, 2.13, 2.14, 2.15, 2.26, 2.26]}, "by_charge": {"+1": {"nearest_atoms_Å": {"O": [2.2, 2.21, 2.27, 2.32, 2.32, 2.35, 2.35]}, "guest_off_its_site_Å": 0.18, "largest_move_of_a_host_atom_Å": 1.42, "the_cell's_moment_μB": 0, "highest_filled_orbital": {"eV": -0.1, "percent_on_the_guest": 0}, "lowest_empty_orbital": {"eV": 6.26, "percent_on_the_guest": 2}}, "-1": {"nearest_atoms_Å": {"O": [2.21, 2.21, 2.27, 2.32, 2.32, 2.37, 2.38]}, "guest_off_its_site_Å": 0.06, "largest_move_of_a_host_atom_Å": 0.18, "the_cell's_moment_μB": 0, "highest_filled_orbital": {"eV": -0.04, "percent_on_the_guest": 0}, "lowest_empty_orbital": {"eV": 6.78, "percent_on_the_guest": 0}}}}}, "structure": {"host": {"relaxed_in": "r²SCAN", "relaxed_by": "our DFT code", "cell": {"a": 5.133, "b": 5.204, "c": 5.312, "alpha": 89.89, "beta": 80.57, "gamma": 89.85}, "sites": [["Hf", "2i", 0.2229, 0.4587, 0.2084], ["Zr", "2i", 0.2246, 0.0427, 0.7095], ["O", "2i", 0.0505, 0.7554, 0.9784], ["O", "2i", 0.052, 0.7403, 0.4782], ["O", "2i", 0.4289, 0.167, 0.3435], ["O", "2i", 0.4318, 0.3345, 0.8447]], "starting_structure": "an ordered model of a disordered alloy, made by putting other elements into a structure from the Materials Project or the Crystallography Open Database and relaxing it with the learned potential PET-OMat"}, "defect_in_r²SCAN": {"supercell_vectors_Å": [[-6.006, 5.199, -5.218], [-6.042, -5.209, -5.214], [-3.35, 0.023, 10.493]], "the_16_nearest_atoms_from_the_guest_by_charge_Å": {"+1": [["O", 1.99, 0.85, -0.3], ["O", -0.69, 1.44, 1.51], ["O", -1.14, 1.44, -1.28], ["O", -0.97, -1.24, 1.68], ["O", 1.06, -1.95, -0.69], ["O", 1.02, -1.0, -1.85], ["O", -1.62, -1.29, -1.09], ["Zr", -2.22, 2.48, 0.41], ["Hf", 2.69, 0.33, -2.2], ["Hf", -2.67, 0.29, -2.25], ["Hf", -1.72, 0.3, 3.07], ["Zr", -2.16, -2.77, 0.39], ["Zr", -0.44, -2.41, -2.58], ["O", -3.42, 0.98, -0.37], ["O", 1.31, 1.66, -2.9], ["Zr", 0.4, -2.41, 2.75]], "-1": [["O", 1.87, 1.05, -0.36], ["O", 1.18, -1.69, 0.72], ["O", -0.71, 1.52, 1.5], ["O", 0.79, -0.71, -2.05], ["O", -1.66, -1.21, -1.06], ["O", -1.18, 1.58, -1.26], ["O", -1.2, -1.11, 1.71], ["Hf", 2.49, 0.39, -2.23], ["Zr", -2.24, 2.58, 0.43], ["Zr", 0.45, -2.21, 2.61], ["Hf", -2.66, 0.38, -2.19], ["Zr", -0.44, -2.2, -2.64], ["Zr", -2.22, -2.64, 0.42], ["Hf", -1.78, 0.4, 3.05], ["O", -3.4, 1.01, -0.26], ["O", 1.3, 1.91, -2.92]]}}}, "notes": {"on all the methods": ["Charges from +1 to −1 were calculated, in a supercell of 72 atoms whose images lie 9.5 Å apart. There, at one mean-value k-point, away from Γ, VASP relaxed 61 defect structures with PBEsol, and then, with r²SCAN, the best at each charge that the defect held. A relaxation stops, often at its first step in the second functional, once it is predicted to gain under 4 meV more in the first or 8 meV in the second (16 after its first step), and that gain is counted. One that runs out of steps may have up to 50 meV left. The size correction (after Kumagai and Oba) uses a static permittivity of 16 to 21 by axis. Of the structures in PBEsol, 16 began from random distortions, at charges of +1 and −1, and ten of these came to no usable end. Where PBEsol left other forms near the best there, the lowest few were relaxed in r²SCAN too. Last, at +1, 16 in PBEsol began with two of the host's O atoms joined. That stage found no clearly lower state that is counted.", "The 4f electrons of Gd are held in the core, so any band edge, level or trapping that they would bring is left out.", "This Gd has no valence electron left to give once the defect's charge is −1, so at +1 the further holes are on the host's atoms.", "Only the nearest neighbours are listed, so longer bonds may be left out.", "Every value leaves out spin–orbit coupling, which in r²SCAN hardly changes the host's gap.", "The host was relaxed with its symmetry kept. On a coarser k-mesh that both codes took, VASP's gap with the supercell's PAW files differs from our DFT code's in HSE06 by −0.027 eV (−0.5%), and in DD-RSH-CAM by −0.047 eV (−0.7%). The conduction-band bottom is set by our DFT code's gap, so depths below it from VASP's cells would change by as much against VASP's own.", "DD-RSH-CAM's share of exact exchange comes from the electronic permittivity in r²SCAN, and wasn't made self-consistent. Fitted to the screening in the random-phase approximation on r²SCAN's bands, its inverse range is 1.49 Å⁻¹.", "The search can still miss a lower structure. In 91 settled defects of a random sample, twelve further random starting structures at each charge that they held lowered the least energy at some Fermi level by over 0.1 eV in 11, in r²SCAN's first supercell. The median of those falls was 0.4 eV (17% of the gap), and the largest 1.9 eV. Counting unstable charges too, 27 of 424 states fell by over 0.1 eV. This record's values include no such further random structures.", "To scale any error here, 0.1 eV is 1.9% of this crystal's gap in HSE06. The tests and other runs of ours that the methods' notes cite mostly used earlier builds of the programs."], "on r²SCAN": ["Aligned by the mean electrostatic potential, HSE06's valence-band top lies 0.70 eV below r²SCAN's, and its conduction-band bottom 0.39 eV above r²SCAN's, whose gap is 4.29 eV with the supercell's settings. Unless it is said below, a deep level stays put while those edges move, so its depth changes by that edge's shift.", "With r²SCAN, VASP also relaxed the states that are stable or nearly so in a larger supercell, of 144 atoms whose images lie 12.4 Å apart, and corrected them likewise. That changed their energies by +0.09 eV at +1, −0.03 eV at 0 with the hole trapped and −0.03 eV at −1. The results include those changes, while the structures and the relaxation that follows a capture are the first cell's. Any other charge takes the change of the nearest one that was repeated without a trapped carrier. Counting from the valence-band top, the first cell alone gave (+1/−1) at 0.76 eV.", "The level (+1/−1) takes more than one electron at once, but there the charge 0 lies 0.04 eV higher with its hole self-trapped (and its self-interaction taken out), so near that a negative U isn't shown.", "At a charge of −1, it has 7 O at 2.18 to 2.36 Å, where Hf had 7 O at 2.04 to 2.25 Å.", "The following capture's numbers are only for information, and aren't settled, since one of its two states is never stable. At a charge of 0 the defect can capture an electron from the conduction-band bottom, which frees 4.72 eV. The atoms then move, by 2.2 amu^½ Å in mass-weighted distance, and give 1.02 eV to phonons, so the emission peaks at 3.70 eV. Of that relaxation, 0.33 eV is the correction for the cell's size, mostly for the ions' polarisation beyond it. The motion and its forces are only those within the cell. By the forces that set off that motion, the phonons' mean energy is 53 meV, and so the Huang–Rhys factor is 19. That makes the band 0.55 eV wide at half its height in the cold, and 0.62 eV at 300 K. The two states' parabolas cross 3.4 eV up, which is the classical barrier to capture without light. Any error in HSE06's gap passes into these energies. This capture is at the level (0/−1), 0.66 eV above the valence-band top and 4.72 eV below the conduction-band bottom. That isn't among the levels above, since the state at a charge of 0 misses being stable by 0.04 eV where it comes nearest. In that state the hole traps itself. 60% of its orbital is on one O, with 16% on another O nearby. The first O's 2 bonds to Zr, of 2.00 to 2.09 Å, lengthen by between 0.09 and 0.12 Å, and its bond to Gd, of 2.18 Å, lengthens by 0.09 Å.", "With the Fermi level at the valence-band top, the formation energy is 2.30 eV at a charge of 0. By these runs that charge is never stable.", "O₂ is taken as no richer than at 1000 K and 1 bar, and all else is at 0 K. With the Fermi level less than 2.42 eV below the conduction-band bottom its energy is below zero, so it would form until it had pushed the Fermi level back.", "HSE06 often makes so wide a gap too narrow, by a few tenths of an eV or, in the widest, by over 2 eV, so levels may lie further from one edge or both than is given, and one just inside the true gap may be missed. The edges' error also passes into the formation energies of charged states, and of those with a shallow or localised carrier.", "The chemical potentials rest on energies at 0 K in r²SCAN, by our DFT code, of the elements, the host and any competing phases, each relaxed within its symmetry and searched for lower magnetic states in small cells. Those phases were picked from lists of known and predicted crystals by earlier calculations and learned potentials' estimates, so one may have been missed. Unmeasured cells that seem to be only the host with a little of the guest weren't counted.", "The potentials depend on a compound of which our lists have no measured structure. If it isn't really so stable, the defect would usually cost less.", "In our DFT code's runs too the 4f electrons of Gd were held in the core, which can put a potential that is counted from the metal some tenths of an eV off.", "Between the charges +1 and −1 this Gd's Bader charge changes by only 0.01 e, so the carriers that make that difference probably lie mostly on the host's atoms."], "on HSE06": ["Our DFT code then relaxed the perfect cell and three of the defect's structures in HSE06, on the same lattice. The perfect cell's atoms moved by up to 0.02 Å, which gained 0.10 eV, and the defect's structures were given the same moves beforehand. The valence-band top and the gap of 5.45 eV are HSE06's by our DFT code for the crystal's own cell, whose atoms were relaxed likewise, but on a k-mesh and with its symmetry kept. That widened the gap by 0.07 eV.", "At each structure's end our DFT code searched for a lower electronic state, with the net spin free. The atoms were held in that search, so it can miss a state that is lower only once they have moved. For the states that count it found none more than 0.03 eV lower.", "With r²SCAN, VASP also relaxed the states that are stable or nearly so in a larger supercell, of 144 atoms whose images lie 12.4 Å apart, and corrected them likewise. That changed their energies by +0.09 eV at +1, −0.03 eV at 0 and −0.03 eV at −1. HSE06 wasn't run in that cell, and its energies at those charges are given the same changes. Any other charge takes the change of the nearest one that was repeated without a trapped carrier. Where its own hole is spread and not trapped, that state takes the change of the one without it.", "As the Fermi level rises through the gap, the defect's charge goes from +1 to −1. (+1/−1) lies 0.85 eV above the valence-band top and 4.60 eV below the conduction-band bottom. It takes more than one electron at once (negative U), and there the charge 0 lies 0.40 eV higher.", "Counting from the valence-band top, the study from r²SCAN's energies, in HSE06's gap of 5.38 eV on r²SCAN's structure, has (+1/−1) at 0.70 eV.", "At a charge of −1, it has 7 O at 2.20 to 2.37 Å, where Hf had 7 O at 2.05 to 2.25 Å.", "The defect's own relaxation in HSE06 gained 0.05 eV at +1, 0.01 eV at 0 and 0.01 eV at −1.", "The following capture's numbers are only for information, and aren't settled, since one of its two states isn't counted as stable. At a charge of 0 the defect can capture an electron from the conduction-band bottom, which frees 5.00 eV. The atoms then move, by 2.5 amu^½ Å in mass-weighted distance, and give 1.26 eV to phonons, so the emission peaks at 3.74 eV. Of that relaxation, 0.35 eV is the correction for the cell's size, mostly for the ions' polarisation beyond it. The motion and its forces are only those within the cell. By the forces that set off that motion, the phonons' mean energy is 52 meV, and so the Huang–Rhys factor is 24. That makes the band 0.60 eV wide at half its height in the cold, and 0.69 eV at 300 K. The two states' parabolas cross 2.8 eV up, which is the classical barrier to capture without light. Any error in HSE06's gap passes into these energies. This capture is at the level (0/−1), 0.45 eV above the valence-band top and 5.00 eV below the conduction-band bottom. That isn't among the levels above, since the state at a charge of 0 misses being stable by 0.40 eV where it comes nearest.", "HSE06 often makes so wide a gap too narrow, by a few tenths of an eV or, in the widest, by over 2 eV, so levels may lie further from one edge or both than is given, and one just inside the true gap may be missed.", "The search didn't go past a charge of +1, at which two O are bonded to each other. Such a state can often take a further hole, so a higher charge may be stable."], "on DD-RSH-CAM": ["Our DFT code then relaxed the perfect cell and three of the defect's structures in DD-RSH-CAM, on the same lattice. The perfect cell's atoms moved by up to 0.06 Å, which gained 0.20 eV, and the defect's structures were given the same moves beforehand. The valence-band top and the gap of 6.53 eV are DD-RSH-CAM's by our DFT code for the crystal's own cell, whose atoms were relaxed likewise, but on a k-mesh and with its symmetry kept. That widened the gap by 0.14 eV. DD-RSH-CAM's share of exact exchange falls from 100% at short range to 21% at long range, which is the inverse of the crystal's electronic permittivity, and is half way between at 0.3 Å. Where a band edge is made of d levels whose shell isn't full, DD-RSH-CAM's gap can be far too wide: by 1 to 3 eV in the monoxides from MnO to NiO (Liu et al., 2020, J. Phys.: Condens. Matter 32, 015502). In our tests it is 0.7 eV too wide in TiO₂, whose shell is empty, and in LiCoO₂, whose cobalt has no moment, it is 6.5 eV where HSE06 gives 4.2.", "At each structure's end our DFT code searched for a lower electronic state, with the net spin free. The atoms were held in that search, so it can miss a state that is lower only once they have moved. For the states that count it found none more than 0.03 eV lower.", "With r²SCAN, VASP also relaxed the states that are stable or nearly so in a larger supercell, of 144 atoms whose images lie 12.4 Å apart, and corrected them likewise. That changed their energies by +0.09 eV at +1, −0.03 eV at 0 and −0.03 eV at −1. DD-RSH-CAM wasn't run in that cell, and its energies at those charges are given the same changes. Any other charge takes the change of the nearest one that was repeated without a trapped carrier. Where its own hole is spread and not trapped, that state takes the change of the one without it.", "As the Fermi level rises through the gap, the defect's charge goes from +1 to −1. (+1/−1) lies 1.54 eV above the valence-band top and 4.98 eV below the conduction-band bottom. It takes more than one electron at once (negative U), and there the charge 0 lies 0.24 eV higher.", "Counting from the valence-band top, the study from r²SCAN's energies, in HSE06's gap of 5.4 eV, has (+1/−1) at 0.70 eV. That puts (+1/−1) 4.67 eV below HSE06's conduction-band bottom.", "At a charge of −1, it has 7 O at 2.21 to 2.38 Å, where Hf had 7 O at 2.05 to 2.26 Å. At a charge of +1, it has 7 O at 2.20 to 2.35 Å, where Hf had 7 O at 2.05 to 2.26 Å, and one O atom has moved 1.4 Å off its site, and two O have formed a bond of 1.45 Å.", "The defect's own relaxation in DD-RSH-CAM gained 0.05 eV at +1, 0.08 eV at 0 and 0.01 eV at −1.", "The following capture's numbers are only for information, and aren't settled, since one of its two states isn't counted as stable. At a charge of 0 the defect can capture an electron from the conduction-band bottom, which frees 5.23 eV. The atoms then move, by 2.8 amu^½ Å in mass-weighted distance, and give 1.42 eV to phonons, so the emission peaks at 3.80 eV. Of that relaxation, 0.37 eV is the correction for the cell's size, mostly for the ions' polarisation beyond it. The motion and its forces are only those within the cell. By the forces that set off that motion, the phonons' mean energy is 52 meV, and so the Huang–Rhys factor is 28. That makes the band 0.64 eV wide at half its height in the cold, and 0.73 eV at 300 K. The two states' parabolas cross 2.5 eV up, which is the classical barrier to capture without light. Any error in DD-RSH-CAM's gap passes into these energies. This capture is at the level (0/−1), 1.30 eV above the valence-band top and 5.23 eV below the conduction-band bottom. That isn't among the levels above, since the state at a charge of 0 misses being stable by 0.24 eV where it comes nearest.", "The search didn't go past a charge of +1, at which two O are bonded to each other. Such a state can often take a further hole, so a higher charge may be stable."]}, "run_times": ["HSE06 single point, with a search for lower states, in our DFT code, 2 runs (72 atoms): 145 to 518 s each on 8 vCPUs (AMD EPYC, Intel Xeon).", "HSE06 relaxation, with a search for lower states, in our DFT code, 4 runs (72 atoms): 307 to 2,142 s each on 8 vCPUs (AMD EPYC, Intel Xeon).", "HSE06 band edges of the host in our DFT code (12 atoms): 26 s on 16 vCPUs (AMD EPYC).", "HSE06 relaxation of the host's own cell in our DFT code (12 atoms): 180 s on 8 vCPUs (Intel Xeon).", "HSE06 band edges of the host in our DFT code (12 atoms): 40 s on 8 vCPUs (AMD EPYC).", "DD-RSH-CAM single point, with a search for lower states, in our DFT code, 2 runs (72 atoms): 365 to 738 s each on 8 vCPUs (AMD EPYC, Intel Xeon).", "DD-RSH-CAM relaxation, with a search for lower states, in our DFT code, 4 runs (72 atoms): 609 to 2,905 s each on 8 vCPUs (AMD EPYC, Intel Xeon).", "DD-RSH-CAM band edges of the host in our DFT code (12 atoms): 32 s on 16 vCPUs (AMD EPYC).", "DD-RSH-CAM relaxation of the host's own cell in our DFT code (12 atoms): 278 s on 8 vCPUs (Intel Xeon).", "DD-RSH-CAM band edges of the host in our DFT code (12 atoms): 132 s on 8 vCPUs (AMD EPYC).", "HSE06 single point of a reference in our DFT code, 2 runs (2 atoms): 27 to 61 s each on 8 vCPUs (AMD EPYC).", "r²SCAN single point, with a search for lower states, in our DFT code, 3 runs (72 atoms): 38 to 107 s each on 8 vCPUs (AMD EPYC, Intel Xeon).", "r²SCAN single point of a reference in our DFT code, 2 runs (2 atoms): 6 to 7 s each on 8 vCPUs (AMD EPYC)."]}